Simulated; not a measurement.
{"formula": "AcCrO4Cl", "space_group": "C2/m", "property": "refractive index and optical absorption", "method": {"name": "r²SCAN by independent particles, moved to HSE06's gap, without excitons, local fields, phonons or spin–orbit coupling", "program": "dft", "known_error": "In our tests on 54 crystals with direct gaps over 1.2 eV, it missed the refractive index measured below the gap by 3% on average, while Abbe numbers were about a quarter too high, and absorption near the edge was often only half the measured."}, "notes": ["The chromate ion also absorbs light below this gap, by an excitation within the ion, so the gap is no edge of absorption. The onsets and the Abbe number are then too high, and the index too low.", "The onsets share the error of HSE06's gap. We have no test on chromates, and in our tests on 35 oxides of other early transition metals with wide gaps, HSE06 lay 1.0 eV above the measured edge of absorption on average.", "Coordinates of k are in the reciprocal axes of the conventional cell.", "The remaining notes are on the crystal's structure and ground state.", "The gap in r²SCAN is typically 20 to 30% too narrow, by our tests."], "structure": {"cell": {"a": 10.525, "b": 7.62, "c": 6.998, "beta": 103.6}, "sites": [["Cr", "4i", 0.1358, 0, 0.258], ["Ac", "4i", 0.2729, 0, 0.8627], ["Cl", "4i", 0.4732, 0, 0.2384], ["O", "4i", 0.02, 0, 0.7604], ["O", "4i", 0.212, 0, 0.4876], ["O", "8j", 0.179, 0.1713, 0.1395]], "relaxed_in": "r²SCAN", "starting_structure": "a calculated one from the Alexandria database"}, "values": {"refractive_index_at_long_wavelengths": 1.97, "electronic_permittivity": 3.87, "refractive_index_at_589_nm": 2.05, "refractive_index_at_589_nm_by_polarisation": {"along b": 1.95, "perpendicular to the ab plane": 2.07, "along a": 2.11}, "birefringence_at_long_wavelengths": 0.133, "birefringence_at_589_nm": 0.153, "abbe_number": 16, "onset_of_direct_absorption_at_1_per_μm_eV": 3.54, "onset_above_band_gap_eV": 0.48, "onset_of_direct_absorption_at_10_per_μm_eV": 3.76, "direct_absorption_at_589_nm_per_μm": 0, "efficiency_of_an_ideal_solar_cell_0.5_μm_thick_by_direct_absorption_percent": 1.4}, "ground_state": {"method": "r²SCAN", "program": "dft", "energy_above_hull_meV_per_atom": 0, "magnetic_order": "none"}, "notes_on_the_results": {"notes": ["Every transition is moved up by 0.95 eV, which makes the least direct gap 3.26 eV, as in HSE06. The band gap in HSE06 is 3.06 eV, and without phonons nothing is absorbed between the two.", "The transition across r²SCAN's least direct gap, at a point near k = (0.29, 0.26, 0.01), is forbidden or nearly so: its Kane energy 2|p|²/m is under 0.01 eV. No transition at that point up to 3.0 eV higher has a mean Kane energy of 1 eV.", "Some polarisation reaches 1 per μm at 3.42 eV, and at 3.56 eV all of them do, a spread of 0.14 eV. The first polarisation lies at 18° from a and the last at 32° from c, 89° apart.", "Up to 10 eV, the mean ε₂, smoothed by 0.1 eV, has peaks of 4.0 at 4.6 eV, 4.5 at 6.0 eV and 4.6 at 8.0 eV.", "Sunlight (AM1.5G) offers 1.6 mA/cm² above the band gap of 3.06 eV, of which a film 500 nm thick on a mirror, with no reflection at its front, absorbs 0.5 by direct transitions. With only the radiative loss of a perfect absorber with that gap, a film's efficiency would be 1.4%."]}, "run_times": {"this_property": ["HSE06 single point with band energies (14 atoms, 45 k-points, bands at 6 k-points): 42 s on 32 vCPUs (Intel Xeon).", "r²SCAN single point with independent-particle optics, 2 runs (14 atoms, 64 k-points): 51 s (1 k-point for the optics, 57 empty bands) and 7.1 min (88 empty bands, k·p interpolation between the k-points) on 4 vCPUs (Intel Xeon).", "Together these used 54 vCPU-minutes."]}}